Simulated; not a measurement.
{"formula": "Li2EuGeS4", "space_group": "I-42m", "property": "relaxed structure and ground state", "method": {"name": "r²SCAN+rVV10", "program": "dft", "in_general": "The crystal is relaxed with density functional theory in a plane-wave PAW code, using r²SCAN+rVV10, with spin. That is r²SCAN, a meta-GGA functional, with the nonlocal rVV10 term for dispersion forces. DFT starts from a learned potential's guess (PET-MAD or PET-OMat) where that lies near the starting structure, and from the starting structure too where the guess goes far. A few collinear magnetic orders are tried wherever a moment survives, and the relaxation keeps the starting symmetry unless such an order lowers it. All this is at 0 K, for perfectly ordered crystals, without zero-point energy, spin–orbit coupling or a Hubbard U.", "caveats": ["r²SCAN can make the volume of a compound of divalent Eu 5% too small. It also binds trivalent Eu too weakly, by about 0.6 eV for each Eu atom beyond its usual error, in our test against measurement."]}, "notes": ["r²SCAN can make the volume of a compound of divalent Eu 5% too small. It also binds trivalent Eu too weakly, by about 0.6 eV for each Eu atom beyond its usual error, in our test against measurement."], "structure": {"cell": {"a": 6.515, "c": 7.613}, "sites": [["Li", "4d", 0, 0.5, 0.25], ["Eu", "2a", 0, 0, 0], ["Ge", "2b", 0, 0, 0.5], ["S", "8i", 0.1982, 0.1982, 0.3351]], "relaxed_in": "r²SCAN+rVV10", "starting_structure": "a measured one from the Crystallography Open Database", "before_relaxation": {"space_group": "I-42m", "cell": {"a": 6.545, "c": 7.696}, "sites": [["Li", "4d", 0, 0.5, 0.25], ["Eu", "2a", 0, 0, 0], ["Ge", "2b", 0, 0, 0.5], ["S", "8i", 0.1964, 0.1964, 0.3364]]}}, "values": {"volume_Å3_per_atom": 20.2, "density_g_per_cm3": 3.77, "formation_energy_eV_per_atom": -1.428, "cohesive_energy_eV_per_atom": 4.18, "band_gap_eV": 0.31, "least_direct_gap_eV": 0.34, "magnetic_order": "antiferromagnetic", "net_spin_moment_μB_per_formula_unit": 0.0, "largest_atomic_spin_moment_μB": 6.86}, "measured": ["Measured at an unlisted temperature: a = 6.545 Å and c = 7.696 Å (Aitken et al., Chemistry of Materials, 2001; COD 4000111). The relaxed volume is 2.0% smaller. In the measured cell, the relaxed fractional coordinates put every atom within 0.02 Å of its measured place."], "notes_on_the_results": {"notes": ["Relaxed Li₂EuGeS₄: space group I-42m, 8 atoms in the primitive cell, 20.20 Å³ per atom, 3.77 g/cm³", "Neighbours: Li has 4 S at 2.44 Å [LiS₄, with angles of 94 and 149°]. Eu has 8 S (4 at 3.05 and 4 at 3.14 Å) [EuS₈ triangular dodecahedron]. Ge has 4 S at 2.22 Å [GeS₄ tetrahedron]. S has 1 Ge at 2.22 Å, 2 Li at 2.44 Å and 2 Eu at 3.05 and 3.14 Å. The shortest Li–Eu distance is 3.77 Å, Li–Ge 3.77 Å, Li–Li 3.81 Å and Eu–Ge 3.81 Å.", "Formation energy: −1.428 eV per atom, from bcc Li (space group Im-3m), distorted bcc Eu (space group Cmme, antiferromagnetic in r²SCAN+rVV10), Ge (space group Fd-3m) and orthorhombic S₈ (space group Fddd).", "Magnetism: undecided, since the lowest states are too close to rank with confidence. One has a net moment of 7.0 μB per formula unit, and the results here are for another, which is antiferromagnetic, with no net moment. Spins are opposed in all of the Eu–Eu pairs at 5.98 Å and in none at 6.51 Å. The spins form alternating (001) layers, 3.8 Å apart. The pairs that S bridges at over 140° are Eu–S–Eu at 5.98 Å (150°), all opposed. The moments within atomic spheres, whose radii are about 0.4 of each atom's shortest bond and so grow with it, are Eu ±6.86 μB.", "This is the lowest state found from four collinear starts. On the structure relaxed from parallel spins, rougher runs with fewer k-points give the states these energies in meV per Eu, by the share of Eu–Eu pairs that are opposed: this order (all at 5.98 Å and none at 6.51 Å), −0.6; half at 5.98 Å and all at 6.51 Å, −0.5; half at 5.98 Å and half at 6.51 Å, −0.4; parallel, 0. With the full k-points, and relaxed only where that promised a gain, this state lies 0.5 meV per Eu below parallel spins. This order promised next to none, so its structure is the one to which the parallel start relaxed.", "Band gap (r²SCAN+rVV10): 0.31 eV, indirect. The least direct gap is 0.34 eV. That is in the zone of the magnetic cell, which is twice as large as the crystal's primitive cell and folds its bands. But r²SCAN puts europium's filled 4f states too high, so the real gap may be much wider."], "on_the_method": {"caveats": ["The least direct gap is 0.34 eV. That is in the zone of the magnetic cell, which is twice as large as the crystal's primitive cell and folds its bands. But r²SCAN puts europium's filled 4f states too high, so the real gap may be much wider."]}}, "run_times": {"this_calculation": ["The learned potential PET-OMat, first guess at the structure, which DFT may not use (8 atoms): 9 s on 4 vCPUs (Intel Xeon).", "r²SCAN+rVV10 single point, 7 runs (spin-polarised): from 7 s (8 atoms, 72 k-points, light settings) to 21 s (8 atoms, 256 k-points) on 4 vCPUs (AMD EPYC), summing to 76 s.", "r²SCAN+rVV10 single point, 2 runs (16 atoms, spin-polarised): 12 s (64 k-points, light settings) and 17 s (128 k-points) on 16 vCPUs (Intel Xeon).", "r²SCAN+rVV10 relaxation (8 atoms, 5×5×5 k-mesh, spin-polarised, 6 steps): 7 s on 16 vCPUs (AMD EPYC).", "r²SCAN+rVV10 single point with band energies, 2 runs (16 atoms, 128 k-points, spin-polarised): 12 s (bands at 15 k-points) and 28 s (bands at 58 k-points) on 16 vCPUs.", "Together these used 26 vCPU-minutes."]}}